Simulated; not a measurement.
{"formula": "Tl2Te", "space_group": "C2/c", "property": "electric field gradients and quadrupole couplings", "method": {"name": "r²SCAN+rVV10", "program": "dft", "known_error": "In our tests on 74 crystals, 83 quadrupole couplings of various elements lay typically 10% from the measured ones, and within 25% four times in five, though small ones can be far off."}, "notes": ["The gradients are for atoms at rest. Vzz is the tensor's principal value of largest size. A site's number counts its element's sites in the structure's order.", "Spin–orbit coupling is left out, which can move the gradients at and beside Tl and Te. In our tests it moved some heavy elements' by next to nothing, and Bi's in Bi₂Se₃ by over half.", "The remaining notes are on the crystal's structure and ground state.", "Without spin–orbit coupling, a narrow gap in r²SCAN+rVV10 of a compound of Sb, Te, Hg or Tl can be too wide as well as too narrow.", "With spin–orbit coupling a gap in r²SCAN+rVV10 is usually too narrow, so it needn't be nearer the real one than the gap without."], "caution": "Some of these results are doubtful; see the notes after them.", "structure": {"cell": {"a": 15.772, "b": 9.006, "c": 31.335, "beta": 100.61}, "sites": [["Tl", "8f", 0.0074, 0.2342, 0.1447], ["Tl", "8f", 0.0407, 0.2641, 0.8083], ["Tl", "8f", 0.0853, 0.0987, 0.5867], ["Tl", "8f", 0.0845, 0.4141, 0.93], ["Tl", "8f", 0.105, 0.4374, 0.2398], ["Tl", "8f", 0.1343, 0.4725, 0.0374], ["Tl", "8f", 0.1424, 0.0768, 0.0005], ["Tl", "8f", 0.1471, 0.0488, 0.6962], ["Tl", "8f", 0.1971, 0.0941, 0.3126], ["Tl", "8f", 0.2113, 0.2357, 0.438], ["Tl", "8f", 0.2201, 0.2353, 0.1209], ["Te", "4e", 0, 0.0975, 0.25], ["Te", "8f", 0.0332, 0.2447, 0.4838], ["Te", "8f", 0.1001, 0.4187, 0.6286], ["Te", "8f", 0.1132, 0.0682, 0.895], ["Te", "8f", 0.1603, 0.4288, 0.3522], ["Te", "8f", 0.2326, 0.2538, 0.7741]], "relaxed_in": "r²SCAN+rVV10", "starting_structure": "a measured one from the Crystallography Open Database"}, "values": {"sites": {"Tl1": {"Vzz_1e21_V_per_m2": -13.9, "asymmetry": 0.76}, "Tl2": {"Vzz_1e21_V_per_m2": 4.44, "asymmetry": 0.38}, "Tl3": {"Vzz_1e21_V_per_m2": -13.8, "asymmetry": 0.2}, "Tl4": {"Vzz_1e21_V_per_m2": -14.2, "asymmetry": 0.7}, "Tl5": {"Vzz_1e21_V_per_m2": -13.2, "asymmetry": 0.5}, "Tl6": {"Vzz_1e21_V_per_m2": -12.0, "asymmetry": 0.17}, "Tl7": {"Vzz_1e21_V_per_m2": 7.69, "asymmetry": 0.43}, "Tl8": {"Vzz_1e21_V_per_m2": -9.11, "asymmetry": 0.33}, "Tl9": {"Vzz_1e21_V_per_m2": -5.28, "asymmetry": 0.71}, "Tl10": {"Vzz_1e21_V_per_m2": -14.2, "asymmetry": 0.49}, "Tl11": {"Vzz_1e21_V_per_m2": 5.89, "asymmetry": 0.87}, "Te1": {"Vzz_1e21_V_per_m2": 4.61, "asymmetry": 0.05, "Vzz_axis": "at 75° to its shortest bond (to Tl)"}, "Te2": {"Vzz_1e21_V_per_m2": -10.1, "asymmetry": 0.37, "Vzz_axis": "at 79° to its shortest bond (to Tl)"}, "Te3": {"Vzz_1e21_V_per_m2": 5.07, "asymmetry": 0.86, "Vzz_axis": "at 32° to its shortest bond (to Tl)"}, "Te4": {"Vzz_1e21_V_per_m2": -5.46, "asymmetry": 0.39, "Vzz_axis": "at 56° to its shortest bond (to Tl)"}, "Te5": {"Vzz_1e21_V_per_m2": -8.92, "asymmetry": 0.68, "Vzz_axis": "at 63° to its shortest bond (to Tl)"}, "Te6": {"Vzz_1e21_V_per_m2": 7.08, "asymmetry": 0.36, "Vzz_axis": "at 19° to its shortest bond (to Tl)"}}}, "ground_state": {"method": "r²SCAN+rVV10", "program": "dft", "energy_above_hull_meV_per_atom": 0, "magnetic_order": "none"}, "notes_on_the_results": {"notes": ["By Löwdin's projections, Te2's p orbital along the axis of Vzz holds 1.51 electrons, and the two across it 1.40 each on average; Te5's p orbital along the axis of Vzz holds 1.49 electrons, and the two across it 1.40 each on average; Te6's p orbital along the axis of Vzz holds 1.38 electrons, and the two across it 1.44 each on average. These counts move charge from anions to cations, so they compare only between sites with like neighbours, and to about 0.03 electron. In our tests an imbalance of under 0.2 electron followed the gradient poorly.", "We haven't compared a gradient at Tl1, Tl2, Tl3, Tl4, Tl5, Tl6, Tl7, Tl8, Tl9, Tl10 and Tl11 with measurement, so the known error doesn't cover it.", "Where the asymmetry is near 1, Vzz's sign and axis say little.", "The remaining notes are on the crystal's structure and ground state.", "The ground state's band edges weren't searched for again with spin–orbit coupling, so its gap with that may be too wide."]}, "run_times": {"this_property": ["r²SCAN+rVV10 single point with electric field gradients (66 atoms, 16 k-points): 2.0 min on 16 vCPUs (Intel Xeon).", "r²SCAN+rVV10 single point (66 atoms, 16 k-points): 3.1 min on 16 vCPUs (Intel Xeon).", "Together these used 81 vCPU-minutes."]}}